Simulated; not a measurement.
{"formula": "Cs3PaSn2Te6", "space_group": "C2/m", "property": "Mössbauer parameters", "of": {"nucleus": "119Sn"}, "method": {"name": "r²SCAN+rVV10", "program": "dft", "known_error": "In our tests its isomer shifts missed 27 measured ones by 0.12 mm/s on average, and its splittings were typically a quarter off, and too large for tin(II)."}, "notes": ["The parameters are for atoms at rest. Velocities are for the γ ray of 23.87 keV. The splitting has the sign of eQVzz, for the excited level's tabulated quadrupole moment Q of −132 mb (Stone, IAEA, INDC(NDS)-0833, 2021).", "The isomer shift is against CaSnO₃ or SnO₂, from the density at the nucleus by a straight line that is fitted to the measured shifts of 27 sites. How well it ranks similar crystals hasn't been tested.", "Spin–orbit coupling is left out, which can move the gradients at and beside Pa, Sn and Te. In our tests it moved some heavy elements' by next to nothing, and Bi's in Bi₂Se₃ by over half.", "The remaining notes are on the crystal's structure and ground state.", "Few compounds of Pa have been made, so a missing competing phase is likelier than usual.", "Without spin–orbit coupling, a narrow gap in r²SCAN+rVV10 of a compound of Sb, Te, Hg or Tl can be too wide as well as too narrow.", "With spin–orbit coupling a gap in r²SCAN+rVV10 is usually too narrow, so it needn't be nearer the real one than the gap without."], "structure": {"cell": {"a": 8.022, "b": 13.857, "c": 9.075, "beta": 106.95}, "sites": [["Cs", "2a", 0, 0, 0], ["Cs", "4g", 0, 0.3249, 0], ["Pa", "2d", 0, 0.5, 0.5], ["Sn", "4h", 0, 0.1654, 0.5], ["Te", "4i", 0.2479, 0, 0.692], ["Te", "8j", 0.2206, 0.3414, 0.6877]], "relaxed_in": "r²SCAN+rVV10", "starting_structure": "a calculated one from the Alexandria database"}, "values": {"sites": {"Sn": {"isomer_shift_mm_per_s": 3.66, "quadrupole_splitting_mm_per_s": 0.14, "Vzz_1e21_V_per_m2": -1.69, "asymmetry": 0.23, "Vzz_axis": "at 55° to its shortest bond (to Te)"}}}, "ground_state": {"method": "r²SCAN+rVV10", "program": "dft", "energy_above_hull_meV_per_atom": 0, "magnetic_order": "none"}, "notes_on_the_results": {"notes": ["By Löwdin's projections, Sn's valence shell holds 1.91 s and 1.83 p electrons, of which the p orbital along the axis of Vzz holds 0.63 electrons, and the two across it 0.60 each on average. These counts move charge from anions to cations, so they compare only between sites with like neighbours, and to about 0.03 electron. In our tests an imbalance of under 0.2 electron followed the gradient poorly. In a few test crystals an s electron was worth about +3.6 mm/s of shift, and a p electron −0.4."]}, "run_times": {"this_property": ["r²SCAN+rVV10 single point with electric field gradients (12 atoms, 100 k-points): 9 s on 16 vCPUs (AMD EPYC).", "r²SCAN+rVV10 single point (12 atoms, 100 k-points): 32 s on 16 vCPUs (Intel Xeon).", "Together these used 11 vCPU-minutes."]}}